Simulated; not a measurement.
{"formula": "Zr2Br3Cl3", "space_group": "P-62m", "property": "spin–orbit splittings at the band edges", "method": {"name": "r²SCAN with spin–orbit coupling", "program": "dft", "known_error": "In our tests on 11 semiconductors with no atom heavier than tellurium, r²SCAN's split-off energies were typically 5% under the measured ones (in Carrier and Wei, arXiv:cond-mat/0403409), while its gaps are usually too narrow, and its spin splittings have had only one test against measurement (Sakano et al., arXiv:1205.3005)."}, "notes": ["The bands, and so the gap, were made self-consistent with spin–orbit coupling, with no atom moved."], "caution": "The crystal's structure or ground state is in some doubt; see the notes after the results.", "values": {"r²SCAN_gap_without_the_coupling_eV": 0.43, "r²SCAN_gap_with_the_coupling_eV": 0.42, "valence_top_at": "L", "conduction_bottom_at": "M", "valence_spin_splitting_meV": 0, "valence_spin_splitting_coefficient_α_eV_Å": "under 0.05", "conduction_spin_splitting_meV": 0, "conduction_spin_splitting_coefficient_α_eV_Å": "under 0.05"}, "structure": {"cell": {"a": 6.585, "c": 6.156}, "sites": [["Zr", "2e", 0, 0, 0.2638], ["Br", "3f", 0.3295, 0, 0], ["Cl", "3g", 0.6851, 0, 0.5]], "relaxed_in": "r²SCAN+rVV10", "starting_structure": "a calculated one from the Open Quantum Materials Database"}, "ground_state": {"method": "r²SCAN+rVV10", "program": "dft", "energy_above_hull_meV_per_atom": 11, "magnetic_order": "none"}, "notes_on_the_results": {"notes": ["Without the coupling, neither edge is a threefold level that lies clear of the other bands, so no split-off energy is given.", "Spins at the valence edge: the band's two branches lie within 1 meV of each other. Near L they have no splitting that is linear in k, or one with a coefficient under 0.05 eV Å. The fit gives about 0.020, which is too small to be resolved here.", "Spins at the conduction edge: the band's two branches lie within 1 meV of each other. Near M they have no splitting that is linear in k, or one with a coefficient under 0.05 eV Å. The fit gives about 0.014, which is too small to be resolved here.", "The remaining notes are on the crystal's structure and ground state.", "In r²SCAN+rVV10, a gap as narrow as this crystal's is often half the real one, or less."]}, "run_times": {"this_property": ["r²SCAN single point, 2 runs (8 atoms): 12 s (4×4×4 k-mesh) and 21 s (6×6×6 k-mesh) on 4 vCPUs (Intel Xeon).", "r²SCAN single point with band energies, 2 runs (8 atoms, 5×5×5 k-mesh): 18 s (bands at 10 k-points) and 21 s (bands at 68 k-points) on 4 vCPUs (Intel Xeon).", "r²SCAN+SOC single point with band energies (8 atoms, 80 k-points, with a search for the band edges over many further k-points): 13 s on 16 vCPUs (AMD EPYC).", "Together these used 8.3 vCPU-minutes."]}}